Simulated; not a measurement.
{"formula": "HgH", "space_group": "Fddd", "property": "optical response and colour of a metal", "method": {"name": "r²SCAN+rVV10", "program": "dft", "known_error": "In our tests on 21 metals, its reflectance near 633 nm missed the measured one by 4 percentage points in the median, but by 19 to 28 in copper, TiN and AuAl₂, and in an earlier test by 38 in VN."}, "notes": ["The spectrum is that of independent particles, without local fields or spin–orbit coupling. The free electrons' damping isn't calculated, but taken as 0.1 eV. The transitions between bands are smeared by 0.1 eV, and their lifetimes, which would smooth peaks and dips, are left out.", "A reflectance is a flat surface's at normal incidence, and the colour is that of its mirror reflection in daylight. They and ε are means over polarisations. The film is free-standing and has that mean ε, and the sunlight is AM1.5G. The sphere is far smaller than the wavelength, and a value for a range is a mean over photon energy.", "Local fields would change ε most for light polarised perpendicular to its layers.", "The lowest plasmon is taken as the first energy at which ε₁ rises through zero with an ε₂ under 2, or under 5 if that zero is sharp. The strongest peak of energy loss can lie far higher."], "values": {"unscreened_plasma_energy_of_free_electrons_eV": 1.51, "least_unscreened_plasma_energy_over_polarisations_eV": 0.03, "polarisation_of_plasmon_and_onset": "along a", "lowest_plasmon_eV": 5.97, "interband_onset_eV": 0.9, "reflectance_percent": {"450 nm": 47, "550 nm": 47, "633 nm": 46, "650 nm": 46}, "permittivity_at_633_nm": {"ε1": 5.5, "ε2": 20}, "interband_ε2": {"0.5 eV": 0.1, "0.75 eV": 0.17, "1 eV": 2.7, "1.25 eV": 14, "1.5 eV": 17, "2 eV": 19, "3 eV": 9.4, "5 eV": 5.1}, "colour_CIELAB": {"L*": 74, "a*": 0, "b*": 0, "C*": 0}, "sunlight_absorbed_by_an_opaque_piece_percent": 57, "daylight_through_a_10_nm_film_percent": 27, "width_of_hyperbolic_range_eV": 1.65, "absorption_of_a_small_sphere_in_water_um2_per_um3": {"400 to 700 nm": 11, "700 to 1350 nm": 2.0}, "mean_interband_ε2_from_800_to_2500_nm": 7.1}, "structure": {"origin_choice": 2, "cell": {"a": 3.23, "b": 5.739, "c": 34.9}, "sites": [["Hg", "16g", 0.125, 0.125, 0.2912], ["H", "16e", 0.5094, 0.125, 0.125]], "relaxed_in": "r²SCAN+rVV10", "starting_structure": "a calculated one from the Alexandria database"}, "ground_state": {"method": "r²SCAN+rVV10", "program": "dft", "energy_above_hull_meV_per_atom": 91, "magnetic_order": "none"}, "notes_on_the_results": {"notes": ["The free electrons' plasma energy is 1.51 eV (2.2 along a, 1.4 along b and 0.0 along c). The plasmon is given for light polarised along a, where the crystal conducts best. That polarisation's ε₁ first rises through zero at 0.46 eV, but with an ε₂ of 4.8 that is too damped to count as a plasmon. With such a loss a zero counts only if its width is under a fifth of its energy, and this one's width is 0.10 eV, which depends on the assumed damping. The lowest zero that is sharp, or has little loss, is the plasmon at 5.97 eV. By axis, the lowest plasmons are: 5.97 eV (a zero at 0.46 eV is too damped) along a, 6.04 eV (a zero at 0.31 eV is too damped) along b and 7.62 eV along c.", "Up to 8 eV, the mean ε₂ of the transitions between bands has local peaks of 21 at 1.9 eV and 7.1 at 5.3 eV. For light polarised along a, the ε₂ of the transitions between bands first reaches 1 at 0.90 eV. A clear window, in which it stays under 1 just above the plasmon, is looked for only where the plasmon lies under 5 eV.", "At 633 nm, by axis, ε is 4.5 + 29i along a, 3.5 + 30i along b and 8.3 + 0.73i along c. Depending on the polarisation, it reflects 57% along a, 58% along b and 24% along c, a contrast of 34 points.", "Between 0.5 and 5 eV, a small sphere of it in water absorbs with its most prominent peak at 4.61 eV, where its cross-section for each volume is 139 μm² per μm³ and ε is −2.7 + 2.0i for the polarisation that absorbs most. The sphere's plasmon needs ε₁ near −3.5 and a small ε₂.", "From 3.21 eV to 4.86 eV the crystal is hyperbolic: ε₁ is negative for one polarisation and positive for another, and in both larger in size than ε₂. The loss matters least at 4.16 eV, where ε is −3.8 + 3.3i along a, −4.1 + 2.9i along b and 8.2 + 3.2i along c. Its lower end is set by the negative ε₁, and just beyond it ε is −9.1 + 9.1i along b. Its upper end is set by the positive ε₁, and just beyond it ε is 9.6 + 9.6i along c."]}, "run_times": {"this_property": ["r²SCAN+rVV10 single point with independent-particle optics (8 atoms, 810 k-points, 90 bands, k·p interpolation between the k-points): 61 s on 16 vCPUs (Intel Xeon)."]}}